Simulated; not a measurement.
{"formula": "C6H6N2O8U", "space_group": "Pc", "property": "lattice thermal conductivity", "of": {"temperature_K": 600}, "method": {"name": "the phonons' Boltzmann equation with three-phonon, four-phonon and isotope scattering, and wave-like tunnelling between branches, on forces from r²SCAN+rVV10", "program": "The DFT code, phono3py 4.13 and FourPhonon 1.3, with our own scripts for the force constants", "known_error": "In our tests near 300 K, some in PBEsol, crystals that were too anharmonic for this method or had imaginary modes came out at 0.3 to 4 times the measured value."}, "notes": ["Wavevectors q are in the reciprocal axes of the conventional cell.", "The vibrations are calculated without spin–orbit coupling, which can shift them with such heavy atoms.", "The remaining notes are on the crystal's structure and ground state.", "Where empty 5f levels set the gap, that in r²SCAN+rVV10 can be far narrower than a hybrid functional's, and we haven't tested it against measurement.", "With spin–orbit coupling a gap in r²SCAN+rVV10 is usually too narrow, so it needn't be nearer the real one than the gap without."], "caution": "Some of these results are doubtful; see the notes after them.", "structure": {"cell": {"a": 5.319, "b": 6.225, "c": 14.466, "beta": 99.02}, "sites": [["U", "2a", -0.0072, 0.1988, -0.0005], ["C", "2a", 0.0677, 0.3045, 0.7827], ["C", "2a", 0.2048, 0.0953, 0.7915], ["C", "2a", 0.3156, 0.2068, 0.3775], ["C", "2a", 0.3531, 0.03, 0.7255], ["C", "2a", 0.3682, 0.1529, 0.6362], ["C", "2a", 0.4705, 0.2688, 0.3129], ["O", "2a", 0.0914, 0.4183, 0.7144], ["O", "2a", 0.1843, 0.1156, 0.5686], ["O", "2a", 0.2867, 0.3362, 0.0294], ["O", "2a", 0.5549, 0.2661, 0.6334], ["O", "2a", 0.7014, 0.0598, 0.9692], ["O", "2a", 0.8161, 0.4405, 0.5113], ["O", "2a", 0.8933, 0.231, 0.1522], ["O", "2a", 0.9436, 0.351, 0.8484], ["N", "2a", 0.1886, 0.0219, 0.3678], ["N", "2a", 0.4916, 0.1491, 0.2383], ["H", "2a", 0.3037, 0.3021, 0.4392], ["H", "2a", 0.5853, 0.4136, 0.3231], ["H", "2a", 0.6852, 0.4015, 0.55], ["H", "2a", 0.7295, 0.1981, 0.1754], ["H", "2a", 0.9512, 0.3361, 0.531], ["H", "2a", 0.9616, 0.3675, 0.1844]], "relaxed_in": "r²SCAN+rVV10", "starting_structure": "a measured one from the Crystallography Open Database"}, "values": {"conductivity_W_per_m_K": null}, "ground_state": {"method": "r²SCAN+rVV10", "program": "dft", "energy_above_hull_meV_per_atom": 168, "magnetic_order": "none"}, "notes_on_the_results": {"notes": ["The conductivity isn't settled, since the calculation gives its phonons a mean width of 26.7% of their frequencies, counting none as over 100%, which is too wide for the method, whose limit is 8%. That width may be the method's error, since the crystal has stiff bonds, with phonons up to 3521 cm⁻¹, and where such bonds swing, as in a molecular ion, this method can overstate four-phonon scattering. Without four-phonon scattering, whose calculated rates are unsure once they are so high, the mean width would be 5.0%. The fitted force constants give no imaginary phonon.", "Much of the heat would pass by tunnelling between modes, which this method overestimates in a crystal of weakly bound layers, chains or molecules. The solution itself came to 1.23 W/(m K), as a mean over directions. That and the figures below may be far off, and count as no values. In our tests, crystals that were too anharmonic mostly came out at 0.4 to 0.9 times their measured conductivities, but CuI at 4 times. The force constants were fitted to the forces in 142 randomly displaced supercells, with Born charges found by perturbation theory with r²SCAN.", "By direction, the solution came to 1.28 W/(m K) along a, 1.29 along b and 1.20 along c, and its principal values are 0.98, 1.29 and 1.42. The lowest lies 35° from the normal to a and b. The lowest isn't settled, since much of it is tunnelling between modes, which this method overestimates across weakly bound layers or chains. The middle principal value, 1.29, may be too high, since 93% of it is tunnelling between modes, which this method overestimates across weakly bound chains or molecules.", "The heat capacity is 2.84 MJ/(m³ K). In displacements as large as classical thermal motion's, the cubic forces are 20% of the harmonic ones. The strongest bonds set that figure, which says little of a loosely held atom. Over all the modes, most of which carry little heat, the phonons' widths are on average 26.7% of their frequencies, and would be 5.0% without four-phonon scattering. Four-phonon collisions make 66% of the scattering of those that carry the heat.", "Half of the heat is carried by phonons below 29 cm⁻¹, and nine tenths below 229, in a spectrum that reaches 3521 and whose widest gap runs from 1697 to 2864. Half is carried by free paths of over 2.8 nm, in modes that hold 0.33% of the heat capacity. Half is carried by phonons that are faster than 1.7 km/s, and half by those that live longer than 1.4 ps. These medians follow whichever modes still carry the heat, so more scattering can raise them.", "By frequency, in steps of 50 cm⁻¹ from zero, the shares of the heat are 76, 9, 3, 2, 1, 2, 0, 1 and 2%, with 3% above 450. By branch, counted from the lowest at each wavevector, the first 6 carry 26, 25, 17, 4, 5 and 5%, and the other 132 together 18%.", "These are the 8 modes with the largest shares of the heat on this mesh of 105 wavevectors, each with its number of equivalent wavevectors, its frequency, speed and lifetime, and their joint share: branch 3 at q = (1/7, 0, 0), ×2, 27 cm⁻¹, 2.9 km/s, 2.8 ps, 7.1%; branch 1 at q = (0, 0, 1/3), ×2, 15 cm⁻¹, 2.0 km/s, 6.1 ps, 6.7%; branch 2 at q = (0, 0, 1/3), ×2, 17 cm⁻¹, 1.9 km/s, 5.9 ps, 5.8%; branch 2 at q = (1/7, 0, 0), ×2, 19 cm⁻¹, 2.2 km/s, 3.1 ps, 4.8%; branch 2 at q = (1/7, 1/5, 0), ×4, 29 cm⁻¹, 2.3 km/s, 1.3 ps, 4.1%; branch 3 at q = (0, 1/5, 0), ×2, 35 cm⁻¹, 2.5 km/s, 1.5 ps, 3.7%; branch 1 at q = (1/7, 1/5, 0), ×4, 21 cm⁻¹, 1.7 km/s, 2.3 ps, 3.7%; branch 2 at q = (0, 1/5, 0), ×2, 23 cm⁻¹, 2.0 km/s, 1.9 ps, 3.0%. The modes nearest Γ also stand for the longer waves that the mesh misses, so their shares, and those of the lowest frequencies, depend on the mesh. The four-phonon rates are sampled at random, so the lifetime and share of a mode that is scattered mostly that way can be far off.", "It would be 24% higher without four-phonon scattering, the same with one isotope of each element, and the same by relaxation times, which treat every collision as resisting the flow. Tunnelling between modes gives 92% of it, or 1.1 W/(m K), which is left out of the shares of the heat above. In grains of 100 nm, whose walls scatter every phonon, it is 1.23 W/(m K), or 100% as much. That includes 1.1 W/(m K) of tunnelling, which was calculated again with the walls' scattering added to the modes' widths. Of the heat in those grains, tunnelling aside, half is carried below 30 cm⁻¹ and nine tenths below 240, and the lowest three branches carry 67%. Tunnelling isn't calculated again for the mean values without four-phonon scattering and with one isotope of each element, but is held at 1.1 W/(m K).", "By the fitted force constants, the lowest optical mode at Γ is 36 cm⁻¹, with 65% of its kinetic energy on U and 26% on O; and the lowest mode of the waves that double the cell, at q = (0, 0, 1/2), is 21 cm⁻¹, with 53% of its kinetic energy on U, 28% on O and 13% on C. Under 40 cm⁻¹ the fit can be off by tens of cm⁻¹, and can hide a weak instability. A mode can be low because its atoms are heavy, so these shares needn't show which atom is held most loosely.", "At 600 K its phonons are strongly damped. Heat then also shifts their frequencies, which is left out, and can change the value by a third or more. The widths and the four-phonon share may be too high, and the conductivity too low, since the crystal has stiff bonds, with phonons up to 3521 cm⁻¹, and where such bonds swing, as in a molecular ion, this method can overstate four-phonon scattering. Hydrogen's zero-point motion is large, and its effect on the force constants is left out. In our test, r²SCAN gave LiH 1.5 times its measured conductivity, and NaH 3 times a pressed pellet's.", "In its harmonic spectrum, by frozen waves, a mode at Γ or on the zone's boundary is too soft, beside the calculation's noise, to be sure of its frequency or that it's real."]}, "run_times": {"this_property": ["Drawing of randomly displaced supercells: 9 s on 4 vCPUs (AMD EPYC).", "r²SCAN+rVV10 single point, 146 runs: from 9 s (138 atoms, 2 k-points) to 64 s (184 atoms, 2 k-points) on 16 vCPUs, summing to 53 min.", "r²SCAN DFPT permittivity and Born charges with their ground state (46 atoms, 40 k-points, 96-point k-mesh for the field's response in a reduced basis): 9.4 min on 16 vCPUs (Intel Xeon).", "phono3py and FourPhonon, phonon Boltzmann transport with three-phonon scattering and randomly sampled four-phonon processes, after a fit of force constants to given forces (46 atoms, 105 three-phonon q-points): 92 min on 16 vCPUs (Intel Xeon).", "Together these used 41 vCPU-hours."]}}